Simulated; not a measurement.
{"material": "amorphous Ta₀.₇Al₀.₃O₂.₂ on 4H-SiC", "family": "amorphous insulators on GaN and silicon carbide", "design": {"channel": "4H-SiC", "host": "Ta", "guest": "Al", "share": 0.3, "nitrogen": 0}, "what": "one periodic stack of amorphous Ta₀.₇Al₀.₃O₂.₂ and 4H-SiC(0001), with two interfaces", "formula": "Al9Ta21C120H24O78Si120", "method": "Quenched from the melt with the learned potential PET-MAD, and partly relaxed in r²SCAN with the channel's inner planes held. The barriers use this stack's line-up, HSE06 edges for the channel, and dielectric-dependent PBE0 edges for the vibrating glass. The channel is two mirrored halves, whose backs are capped with hydrogen and face each other across a gap.", "check_against_measurements": {"summary": "Barriers for holes were compared with 18 photoemission values from three groups, mostly of simple oxides on GaN. A change of insulator within one group's values was 0.63 eV off, against 1.03 eV for predicting no change, but among the metal oxides alone it was hardly better than predicting no change. Barriers for electrons failed the same check (1.6 eV off, no better than no change), and oxynitrides, the interface's own dipole and the other properties are unchecked.", "properties": {"barrier for holes": {"bar": "missed, with an error in a change of 0.63 eV, where 0.5 was allowed and predicting no change gives 1.03", "least_change_taken_as_resolved": "0.65 eV"}}, "failed": {"barrier for electrons": "an error in a change of 1.63 eV, against a bar of 0.50 and 1.60 for predicting no change"}}, "known_limit": "Against 12 measured cases on GaN and SiC, ten of this method's conduction edges were within about 0.8 eV, as often high as low. MgO's was about 3 eV too low, and that of an oxide of Al and Ti 1.5 eV too high. So a change in the barrier for electrons between insulators was no better than predicting none.", "caveats": ["By our own rule, a cell is partly crystallised if its cations' strongest Bragg peak is over half a perfect crystal's. Glassy ones have 0.15 to 0.4 of it, and some lie between.", "The hybrid's gaps of these glasses can miss those of real films by about 2 eV either way. Silica's is 9.9 eV against a measured 8.9 (Afanas'ev and Stesmans, 2000), and MgO's barriers on GaN are 2.3 eV for holes and 0.1 for electrons, against a measured 1.2 and 2.8 (Supardan and colleagues, 2019)."], "quench_ps": 13.8, "partly_crystallised": false, "strongest_bragg_peak_of_the_cations": 0.278, "barriers_ev": {"electrons": -0.279, "holes": 3.224}, "r2scan_gap_at_one_k_point_ev": 1.481, "largest_force_left_ev_angstrom": 0.097, "structure_from_learned_potential": {"lattice_angstrom": [[9.228, 5.328, 0.0], [-9.228, 5.328, 0.0], [0.0, 0.0, 45.377]], "sites_fractional": [["Si", 0.0027, 0.5002, 0.6041], ["Si", 0.1709, 0.8382, 0.6077], ["Si", 0.0013, 0.003, 0.6022], ["Si", 0.1714, 0.3339, 0.6057], ["Si", 0.3394, 0.671, 0.6044], ["Si", 0.338, 0.1684, 0.6041], ["Si", 0.5039, 0.5004, 0.6055], ["Si", 0.6699, 0.837, 0.6036], ["Si", 0.5043, 0.0026, 0.6036], ["Si", 0.6727, 0.335, 0.6041], ["Si", 0.8396, 0.6652, 0.6051], ["Si", 0.8342, 0.1678, 0.6041], ["C", 0.1704, 0.6703, 0.5918], ["C", 0.3358, 0.0004, 0.591], ["C", 0.1703, 0.1686, 0.5898], ["C", 0.3374, 0.5018, 0.5912], ["C", 0.5033, 0.836, 0.5894], ["C", 0.5055, 0.3363, 0.5904], ["C", 0.671, 0.6677, 0.5918], ["C", 0.8344, 0.0022, 0.5894], ["C", 0.6691, 0.1685, 0.5895], ["C", 0.8367, 0.5003, 0.5895], ["C", 0.0037, 0.8347, 0.5913], ["C", 0.0042, 0.3334, 0.5911], ["Si", 0.1673, 0.6679, 0.5494], ["Si", 0.3332, 0.9995, 0.5491], ["Si", 0.1674, 0.1674, 0.5486], ["Si", 0.3339, 0.5001, 0.5492], ["Si", 0.5003, 0.8338, 0.5484], ["Si", 0.5011, 0.334, 0.5488], ["Si", 0.6672, 0.6663, 0.5492], ["Si", 0.8331, 0.0005, 0.5482], ["Si", 0.6669, 0.167, 0.5484], ["Si", 0.8335, 0.4999, 0.5485], ["Si", 0.001, 0.8331, 0.5491], ["Si", 0.0009, 0.3332, 0.5491], ["C", 0.1667, 0.5, 0.5347], ["C", 0.3333, 0.8333, 0.5347], ["C", 0.1667, 1.0, 0.5347], ["C", 0.3333, 0.3333, 0.5347], ["C", 0.5, 0.6667, 0.5347], ["C", 0.5, 0.1667, 0.5347], ["C", 0.6667, 0.5, 0.5347], ["C", 0.8333, 0.8333, 0.5347], ["C", 0.6667, 1.0, 0.5347], ["C", 0.8333, 0.3333, 0.5347], ["C", 0.0, 0.6667, 0.5347], ["C", 0.0, 0.1667, 0.5347], ["Si", 0.1667, 0.5, 0.4929], ["Si", 0.3333, 0.8333, 0.4929], ["Si", 0.1667, 1.0, 0.4929], ["Si", 0.3333, 0.3333, 0.4929], ["Si", 0.5, 0.6667, 0.4929], ["Si", 0.5, 0.1667, 0.4929], ["Si", 0.6667, 0.5, 0.4929], ["Si", 0.8333, 0.8333, 0.4929], ["Si", 0.6667, 1.0, 0.4929], ["Si", 0.8333, 0.3333, 0.4929], ["Si", 0.0, 0.6667, 0.4929], ["Si", 0.0, 0.1667, 0.4929], ["C", 0.1667, 0.6667, 0.479], ["C", 0.3333, 0.0, 0.479], ["C", 0.1667, 0.1667, 0.479], ["C", 0.3333, 0.5, 0.479], ["C", 0.5, 0.8333, 0.479], ["C", 0.5, 0.3333, 0.479], ["C", 0.6667, 0.6667, 0.479], ["C", 0.8333, 0.0, 0.479], ["C", 0.6667, 0.1667, 0.479], ["C", 0.8333, 0.5, 0.479], ["C", 0.0, 0.8333, 0.479], ["C", 0.0, 0.3333, 0.479], ["Si", 0.1667, 0.6667, 0.4374], ["Si", 0.3333, 0.0, 0.4374], ["Si", 0.1667, 0.1667, 0.4374], ["Si", 0.3333, 0.5, 0.4374], ["Si", 0.5, 0.8333, 0.4374], ["Si", 0.5, 0.3333, 0.4374], ["Si", 0.6667, 0.6667, 0.4374], ["Si", 0.8333, 0.0, 0.4374], ["Si", 0.6667, 0.1667, 0.4374], ["Si", 0.8333, 0.5, 0.4374], ["Si", 0.0, 0.8333, 0.4374], ["Si", 0.0, 0.3333, 0.4374], ["C", 1.0, 0.5, 0.4237], ["C", 0.1667, 0.8333, 0.4237], ["C", 0.0, 0.0, 0.4237], ["C", 0.1667, 0.3333, 0.4237], ["C", 0.3333, 0.6667, 0.4237], ["C", 0.3333, 0.1667, 0.4237], ["C", 0.5, 0.5, 0.4237], ["C", 0.6667, 0.8333, 0.4237], ["C", 0.5, 1.0, 0.4237], ["C", 0.6667, 0.3333, 0.4237], ["C", 0.8333, 0.6667, 0.4237], ["C", 0.8333, 0.1667, 0.4237], ["Si", 1.0, 0.5, 0.382], ["Si", 0.1667, 0.8333, 0.382], ["Si", 0.0, 0.0, 0.382], ["Si", 0.1667, 0.3333, 0.382], ["Si", 0.3333, 0.6667, 0.382], ["Si", 0.3333, 0.1667, 0.382], ["Si", 0.5, 0.5, 0.382], ["Si", 0.6667, 0.8333, 0.382], ["Si", 0.5, 1.0, 0.382], ["Si", 0.6667, 0.3333, 0.382], ["Si", 0.8333, 0.6667, 0.382], ["Si", 0.8333, 0.1667, 0.382], ["C", 0.1667, 0.6667, 0.3681], ["C", 0.3333, 0.0, 0.3681], ["C", 0.1667, 0.1667, 0.3681], ["C", 0.3333, 0.5, 0.3681], ["C", 0.5, 0.8333, 0.3681], ["C", 0.5, 0.3333, 0.3681], ["C", 0.6667, 0.6667, 0.3681], ["C", 0.8333, 0.0, 0.3681], ["C", 0.6667, 0.1667, 0.3681], ["C", 0.8333, 0.5, 0.3681], ["C", 0.0, 0.8333, 0.3681], ["C", 0.0, 0.3333, 0.3681], ["H", 0.1667, 0.6667, 0.3445], ["H", 0.3333, 0.0, 0.3445], ["H", 0.1667, 0.1667, 0.3445], ["H", 0.3333, 0.5, 0.3445], ["H", 0.5, 0.8333, 0.3445], ["H", 0.5, 0.3333, 0.3445], ["H", 0.6667, 0.6667, 0.3445], ["H", 0.8333, 0.0, 0.3445], ["H", 0.6667, 0.1667, 0.3445], ["H", 0.8333, 0.5, 0.3445], ["H", 0.0, 0.8333, 0.3445], ["H", 0.0, 0.3333, 0.3445], ["Si", 0.9985, 0.5101, 0.9982], ["Si", 0.1654, 0.8382, 0.0002], ["Si", 0.9964, 0.0033, 0.0024], ["Si", 0.1619, 0.3349, 0.9997], ["Si", 0.3263, 0.6698, 0.9979], ["Si", 0.3254, 0.1688, 0.9994], ["Si", 0.4988, 0.5066, 0.9981], ["Si", 0.6684, 0.8361, 0.0014], ["Si", 0.4968, 0.0107, 0.0007], ["Si", 0.6671, 0.338, 0.0016], ["Si", 0.8293, 0.669, 0.9997], ["Si", 0.825, 0.1652, 0.9992], ["C", 0.1637, 0.67, 0.0142], ["C", 0.3294, 0.0054, 0.0143], ["C", 0.1632, 0.1703, 0.015], ["C", 0.3304, 0.5032, 0.0123], ["C", 0.4979, 0.8381, 0.0119], ["C", 0.496, 0.3362, 0.0122], ["C", 0.6644, 0.6682, 0.0145], ["C", 0.831, 0.0043, 0.015], ["C", 0.6655, 0.171, 0.0151], ["C", 0.8329, 0.5056, 0.0141], ["C", 0.9961, 0.8351, 0.0137], ["C", 0.9945, 0.3372, 0.0115], ["Si", 0.1661, 0.6667, 0.0552], ["Si", 0.3326, 0.0011, 0.0556], ["Si", 0.1666, 0.1675, 0.0559], ["Si", 0.3329, 0.5007, 0.0546], ["Si", 0.4991, 0.8339, 0.0547], ["Si", 0.4988, 0.3337, 0.0548], ["Si", 0.6662, 0.6664, 0.0556], ["Si", 0.8329, 0.001, 0.056], ["Si", 0.6668, 0.1673, 0.0559], ["Si", 0.834, 0.5013, 0.0555], ["Si", 0.9991, 0.833, 0.0554], ["Si", 0.9989, 0.3344, 0.0545], ["C", 0.1667, 0.5, 0.0692], ["C", 0.3333, 0.8333, 0.0692], ["C", 0.1667, 1.0, 0.0692], ["C", 0.3333, 0.3333, 0.0692], ["C", 0.5, 0.6667, 0.0692], ["C", 0.5, 0.1667, 0.0692], ["C", 0.6667, 0.5, 0.0692], ["C", 0.8333, 0.8333, 0.0692], ["C", 0.6667, 1.0, 0.0692], ["C", 0.8333, 0.3333, 0.0692], ["C", 0.0, 0.6667, 0.0692], ["C", 0.0, 0.1667, 0.0692], ["Si", 0.1667, 0.5, 0.111], ["Si", 0.3333, 0.8333, 0.111], ["Si", 0.1667, 1.0, 0.111], ["Si", 0.3333, 0.3333, 0.111], ["Si", 0.5, 0.6667, 0.111], ["Si", 0.5, 0.1667, 0.111], ["Si", 0.6667, 0.5, 0.111], ["Si", 0.8333, 0.8333, 0.111], ["Si", 0.6667, 1.0, 0.111], ["Si", 0.8333, 0.3333, 0.111], ["Si", 0.0, 0.6667, 0.111], ["Si", 0.0, 0.1667, 0.111], ["C", 0.1667, 0.6667, 0.1249], ["C", 0.3333, 0.0, 0.1249], ["C", 0.1667, 0.1667, 0.1249], ["C", 0.3333, 0.5, 0.1249], ["C", 0.5, 0.8333, 0.1249], ["C", 0.5, 0.3333, 0.1249], ["C", 0.6667, 0.6667, 0.1249], ["C", 0.8333, 0.0, 0.1249], ["C", 0.6667, 0.1667, 0.1249], ["C", 0.8333, 0.5, 0.1249], ["C", 0.0, 0.8333, 0.1249], ["C", 0.0, 0.3333, 0.1249], ["Si", 0.1667, 0.6667, 0.1665], ["Si", 0.3333, 0.0, 0.1665], ["Si", 0.1667, 0.1667, 0.1665], ["Si", 0.3333, 0.5, 0.1665], ["Si", 0.5, 0.8333, 0.1665], ["Si", 0.5, 0.3333, 0.1665], ["Si", 0.6667, 0.6667, 0.1665], ["Si", 0.8333, 0.0, 0.1665], ["Si", 0.6667, 0.1667, 0.1665], ["Si", 0.8333, 0.5, 0.1665], ["Si", 0.0, 0.8333, 0.1665], ["Si", 0.0, 0.3333, 0.1665], ["C", 1.0, 0.5, 0.1802], ["C", 0.1667, 0.8333, 0.1802], ["C", 0.0, 0.0, 0.1802], ["C", 0.1667, 0.3333, 0.1802], ["C", 0.3333, 0.6667, 0.1802], ["C", 0.3333, 0.1667, 0.1802], ["C", 0.5, 0.5, 0.1802], ["C", 0.6667, 0.8333, 0.1802], ["C", 0.5, 1.0, 0.1802], ["C", 0.6667, 0.3333, 0.1802], ["C", 0.8333, 0.6667, 0.1802], ["C", 0.8333, 0.1667, 0.1802], ["Si", 1.0, 0.5, 0.2219], ["Si", 0.1667, 0.8333, 0.2219], ["Si", 0.0, 0.0, 0.2219], ["Si", 0.1667, 0.3333, 0.2219], ["Si", 0.3333, 0.6667, 0.2219], ["Si", 0.3333, 0.1667, 0.2219], ["Si", 0.5, 0.5, 0.2219], ["Si", 0.6667, 0.8333, 0.2219], ["Si", 0.5, 1.0, 0.2219], ["Si", 0.6667, 0.3333, 0.2219], ["Si", 0.8333, 0.6667, 0.2219], ["Si", 0.8333, 0.1667, 0.2219], ["C", 0.1667, 0.6667, 0.2358], ["C", 0.3333, 0.0, 0.2358], ["C", 0.1667, 0.1667, 0.2358], ["C", 0.3333, 0.5, 0.2358], ["C", 0.5, 0.8333, 0.2358], ["C", 0.5, 0.3333, 0.2358], ["C", 0.6667, 0.6667, 0.2358], ["C", 0.8333, 0.0, 0.2358], ["C", 0.6667, 0.1667, 0.2358], ["C", 0.8333, 0.5, 0.2358], ["C", 0.0, 0.8333, 0.2358], ["C", 0.0, 0.3333, 0.2358], ["H", 0.1667, 0.6667, 0.2594], ["H", 0.3333, 0.0, 0.2594], ["H", 0.1667, 0.1667, 0.2594], ["H", 0.3333, 0.5, 0.2594], ["H", 0.5, 0.8333, 0.2594], ["H", 0.5, 0.3333, 0.2594], ["H", 0.6667, 0.6667, 0.2594], ["H", 0.8333, 0.0, 0.2594], ["H", 0.6667, 0.1667, 0.2594], ["H", 0.8333, 0.5, 0.2594], ["H", 0.0, 0.8333, 0.2594], ["H", 0.0, 0.3333, 0.2594], ["O", 0.1047, 0.3612, 0.7319], ["Ta", 0.0595, 0.8393, 0.8876], ["Ta", 0.3943, 0.8984, 0.8018], ["O", 0.6377, 0.7824, 0.9161], ["O", 0.7825, 0.3699, 0.9155], ["O", 0.6627, 0.8418, 0.6395], ["O", 0.6299, 0.9944, 0.688], ["O", 0.545, 0.9151, 0.8654], ["Ta", 0.6529, 0.1013, 0.8409], ["O", 0.1494, 0.3109, 0.9638], ["O", 0.8444, 0.1187, 0.8547], ["O", 0.1218, 0.0059, 0.9122], ["O", 0.6865, 0.3297, 0.6406], ["O", 0.9464, 0.7191, 0.7924], ["Ta", 0.6317, 0.1858, 0.9367], ["Ta", 0.6257, 0.3837, 0.8877], ["O", 0.5525, 0.6827, 0.6885], ["Ta", 0.3007, 0.7386, 0.7336], ["O", 0.1467, 0.2787, 0.905], ["O", 0.1181, 0.6617, 0.7502], ["O", 0.2702, 0.9746, 0.7084], ["Ta", 0.2698, 0.399, 0.7536], ["O", 0.1715, 0.1899, 0.8562], ["O", 0.2511, 0.9615, 0.7964], ["Ta", 0.6926, 0.2684, 0.7655], ["O", 0.817, 0.1632, 0.64], ["O", 0.696, 0.8346, 0.9658], ["O", 0.9147, 0.0708, 0.9168], ["O", 0.8442, 0.3311, 0.6898], ["O", 0.439, 0.3822, 0.8878], ["Al", 0.9721, 0.5906, 0.7745], ["O", 0.1829, 0.3772, 0.7913], ["Ta", 0.672, 0.164, 0.6667], ["O", 0.4676, 0.4819, 0.7792], ["O", 0.9983, 0.8789, 0.6913], ["O", 0.6913, 0.6865, 0.8195], ["O", 0.9213, 0.903, 0.8722], ["Al", 0.1837, 0.7148, 0.943], ["O", 0.9881, 0.0114, 0.6378], ["O", 0.9527, 0.7014, 0.8553], ["O", 0.3699, 0.6019, 0.8926], ["O", 0.315, 0.8077, 0.9133], ["Ta", 0.8798, 0.5269, 0.6699], ["Al", 0.6591, 0.6586, 0.9413], ["O", 0.3037, 0.6703, 0.9627], ["Ta", 0.5147, 0.8093, 0.668], ["O", 0.1867, 0.3306, 0.6416], ["Ta", 0.9842, 0.1037, 0.8765], ["Ta", 0.8964, 0.7826, 0.8247], ["O", 0.6624, 0.2375, 0.8671], ["O", 0.8043, 0.2115, 0.746], ["O", 0.7292, 0.5314, 0.6906], ["O", 0.7932, 0.1357, 0.9633], ["Ta", 0.3836, 0.1764, 0.7132], ["O", 0.4947, 0.4843, 0.6423], ["Ta", 0.0127, 0.0451, 0.678], ["Al", 0.1434, 0.8431, 0.6816], ["O", 0.0132, 0.5028, 0.8033], ["Ta", 0.4831, 0.8138, 0.9], ["O", 0.687, 0.3443, 0.9658], ["Al", 0.3253, 0.3117, 0.659], ["Al", 0.8579, 0.5417, 0.9371], ["O", 0.2927, 0.166, 0.9632], ["Ta", 0.1348, 0.152, 0.9407], ["O", 0.1748, 0.8516, 0.6435], ["O", 0.2061, 0.1666, 0.6869], ["O", 0.9142, 0.1113, 0.7007], ["O", 0.5871, 0.9508, 0.8081], ["O", 0.2885, 0.2421, 0.7438], ["O", 0.3569, 0.6046, 0.7427], ["O", 0.8462, 0.6468, 0.6407], ["O", 0.4143, 0.8896, 0.7598], ["O", 0.0401, 0.6563, 0.691], ["O", 0.5144, 0.5291, 0.9626], ["Ta", 0.5194, 0.4843, 0.8179], ["O", 0.3647, 0.6908, 0.6401], ["O", 0.9997, 0.5402, 0.9618], ["O", 0.3942, 0.2686, 0.8198], ["O", 0.3435, 0.7777, 0.6941], ["O", 0.5386, 0.1952, 0.6902], ["O", 0.4309, 0.3745, 0.6933], ["O", 0.2932, 0.7088, 0.8173], ["O", 0.5099, 0.1993, 0.7482], ["Ta", 0.2542, 0.076, 0.829], ["O", 0.0256, 0.6903, 0.9162], ["O", 0.5192, 0.0078, 0.6401], ["O", 0.7107, 0.556, 0.9142], ["O", 0.7988, 0.4658, 0.7621], ["O", 0.9922, 0.4979, 0.6395], ["O", 0.3439, 0.1805, 0.6394], ["O", 0.5025, 0.0534, 0.9659], ["O", 0.7012, 0.2303, 0.8059], ["O", 0.9939, 0.0121, 0.9661], ["O", 0.5044, 0.2095, 0.9131], ["Al", 0.7549, 0.9769, 0.9387], ["O", 0.8153, 0.6572, 0.9628], ["O", 0.0407, 0.9802, 0.8198], ["Ta", 0.1699, 0.502, 0.8191], ["Ta", 0.29, 0.4151, 0.8777], ["O", 0.4431, 0.0495, 0.8322], ["O", 0.3749, 0.5063, 0.837], ["O", 0.1195, 0.4228, 0.8563], ["O", 0.2166, 0.947, 0.8629], ["Al", 0.9283, 0.2664, 0.7162], ["Al", 0.5785, 0.5369, 0.6792], ["O", 0.6256, 0.0118, 0.9198], ["O", 0.1708, 0.8421, 0.965], ["O", 0.6386, 0.456, 0.8489]]}, "structure_after_r2scan": {"lattice_angstrom": [[9.228, 5.328, 0.0], [-9.228, 5.328, 0.0], [0.0, 0.0, 45.377]], "sites_fractional": [["Si", 0.0023, 0.4973, 0.6035], ["Si", 0.1701, 0.8351, 0.6069], ["Si", 0.0011, 0.9997, 0.6016], ["Si", 0.1705, 0.3305, 0.6054], ["Si", 0.3385, 0.6683, 0.6041], ["Si", 0.3376, 0.1657, 0.6036], ["Si", 0.5029, 0.497, 0.6051], ["Si", 0.6692, 0.8337, 0.6031], ["Si", 0.5034, 0.9996, 0.6029], ["Si", 0.6721, 0.3319, 0.6036], ["Si", 0.839, 0.6619, 0.6047], ["Si", 0.8342, 0.1647, 0.6033], ["C", 0.1699, 0.6676, 0.5916], ["C", 0.3353, 0.998, 0.5907], ["C", 0.1698, 0.1657, 0.5896], ["C", 0.3366, 0.4993, 0.5912], ["C", 0.5028, 0.8333, 0.5893], ["C", 0.5052, 0.3338, 0.5903], ["C", 0.6704, 0.6648, 0.5919], ["C", 0.8341, 0.9992, 0.5892], ["C", 0.6687, 0.1657, 0.5893], ["C", 0.8363, 0.4976, 0.5893], ["C", 0.0027, 0.8317, 0.591], ["C", 0.0039, 0.3309, 0.5909], ["Si", 0.1673, 0.6673, 0.5492], ["Si", 0.3331, 0.9991, 0.5489], ["Si", 0.1673, 0.1669, 0.5484], ["Si", 0.3337, 0.4996, 0.5491], ["Si", 0.5002, 0.8333, 0.5482], ["Si", 0.5012, 0.3337, 0.5487], ["Si", 0.6671, 0.6658, 0.5491], ["Si", 0.8329, 0.9999, 0.548], ["Si", 0.6668, 0.1666, 0.5481], ["Si", 0.8334, 0.4994, 0.5483], ["Si", 0.0007, 0.8325, 0.5489], ["Si", 0.0009, 0.3327, 0.5489], ["C", 0.1667, 0.5, 0.5347], ["C", 0.3333, 0.8333, 0.5347], ["C", 0.1667, 1.0, 0.5347], ["C", 0.3333, 0.3333, 0.5347], ["C", 0.5, 0.6667, 0.5347], ["C", 0.5, 0.1667, 0.5347], ["C", 0.6667, 0.5, 0.5347], ["C", 0.8333, 0.8333, 0.5347], ["C", 0.6667, 1.0, 0.5347], ["C", 0.8333, 0.3333, 0.5347], ["C", 0.0, 0.6667, 0.5347], ["C", 0.0, 0.1667, 0.5347], ["Si", 0.1667, 0.5, 0.4929], ["Si", 0.3333, 0.8333, 0.4929], ["Si", 0.1667, 1.0, 0.4929], ["Si", 0.3333, 0.3333, 0.4929], ["Si", 0.5, 0.6667, 0.4929], ["Si", 0.5, 0.1667, 0.4929], ["Si", 0.6667, 0.5, 0.4929], ["Si", 0.8333, 0.8333, 0.4929], ["Si", 0.6667, 1.0, 0.4929], ["Si", 0.8333, 0.3333, 0.4929], ["Si", 0.0, 0.6667, 0.4929], ["Si", 0.0, 0.1667, 0.4929], ["C", 0.1667, 0.6667, 0.479], ["C", 0.3333, 0.0, 0.479], ["C", 0.1667, 0.1667, 0.479], ["C", 0.3333, 0.5, 0.479], ["C", 0.5, 0.8333, 0.479], ["C", 0.5, 0.3333, 0.479], ["C", 0.6667, 0.6667, 0.479], ["C", 0.8333, 0.0, 0.479], ["C", 0.6667, 0.1667, 0.479], ["C", 0.8333, 0.5, 0.479], ["C", 0.0, 0.8333, 0.479], ["C", 0.0, 0.3333, 0.479], ["Si", 0.1667, 0.6667, 0.4374], ["Si", 0.3333, 0.0, 0.4374], ["Si", 0.1667, 0.1667, 0.4374], ["Si", 0.3333, 0.5, 0.4374], ["Si", 0.5, 0.8333, 0.4374], ["Si", 0.5, 0.3333, 0.4374], ["Si", 0.6667, 0.6667, 0.4374], ["Si", 0.8333, 0.0, 0.4374], ["Si", 0.6667, 0.1667, 0.4374], ["Si", 0.8333, 0.5, 0.4374], ["Si", 0.0, 0.8333, 0.4374], ["Si", 0.0, 0.3333, 0.4374], ["C", 1.0, 0.5, 0.4237], ["C", 0.1667, 0.8333, 0.4237], ["C", 0.0, 0.0, 0.4237], ["C", 0.1667, 0.3333, 0.4237], ["C", 0.3333, 0.6667, 0.4237], ["C", 0.3333, 0.1667, 0.4237], ["C", 0.5, 0.5, 0.4237], ["C", 0.6667, 0.8333, 0.4237], ["C", 0.5, 1.0, 0.4237], ["C", 0.6667, 0.3333, 0.4237], ["C", 0.8333, 0.6667, 0.4237], ["C", 0.8333, 0.1667, 0.4237], ["Si", 1.0, 0.5, 0.382], ["Si", 0.1667, 0.8333, 0.382], ["Si", 0.0, 0.0, 0.382], ["Si", 0.1667, 0.3333, 0.382], ["Si", 0.3333, 0.6667, 0.382], ["Si", 0.3333, 0.1667, 0.382], ["Si", 0.5, 0.5, 0.382], ["Si", 0.6667, 0.8333, 0.382], ["Si", 0.5, 1.0, 0.382], ["Si", 0.6667, 0.3333, 0.382], ["Si", 0.8333, 0.6667, 0.382], ["Si", 0.8333, 0.1667, 0.382], ["C", 0.1667, 0.6667, 0.3681], ["C", 0.3333, 0.0, 0.3681], ["C", 0.1667, 0.1667, 0.3681], ["C", 0.3333, 0.5, 0.3681], ["C", 0.5, 0.8333, 0.3681], ["C", 0.5, 0.3333, 0.3681], ["C", 0.6667, 0.6667, 0.3681], ["C", 0.8333, 0.0, 0.3681], ["C", 0.6667, 0.1667, 0.3681], ["C", 0.8333, 0.5, 0.3681], ["C", 0.0, 0.8333, 0.3681], ["C", 0.0, 0.3333, 0.3681], ["H", 0.1667, 0.6667, 0.3445], ["H", 0.3333, 0.0, 0.3445], ["H", 0.1667, 0.1667, 0.3445], ["H", 0.3333, 0.5, 0.3445], ["H", 0.5, 0.8333, 0.3445], ["H", 0.5, 0.3333, 0.3445], ["H", 0.6667, 0.6667, 0.3445], ["H", 0.8333, 0.0, 0.3445], ["H", 0.6667, 0.1667, 0.3445], ["H", 0.8333, 0.5, 0.3445], ["H", 0.0, 0.8333, 0.3445], ["H", 0.0, 0.3333, 0.3445], ["Si", 0.9985, 0.5058, 0.9989], ["Si", 0.1651, 0.8345, 0.0001], ["Si", 0.9958, 0.9996, 0.0025], ["Si", 0.1616, 0.3314, 0.9995], ["Si", 0.3262, 0.6662, 0.998], ["Si", 0.3264, 0.1657, 0.9999], ["Si", 0.498, 0.503, 0.9982], ["Si", 0.6674, 0.8325, 0.0014], ["Si", 0.4962, 0.0074, 0.001], ["Si", 0.6681, 0.336, 0.0012], ["Si", 0.8287, 0.6658, 0.9999], ["Si", 0.8249, 0.162, 0.9994], ["C", 0.1639, 0.6673, 0.0142], ["C", 0.3288, 0.0019, 0.0143], ["C", 0.1632, 0.1673, 0.0148], ["C", 0.3298, 0.5, 0.0122], ["C", 0.4977, 0.8354, 0.0117], ["C", 0.497, 0.3337, 0.012], ["C", 0.6637, 0.6654, 0.0144], ["C", 0.8305, 0.0012, 0.0148], ["C", 0.6655, 0.1689, 0.0149], ["C", 0.8326, 0.5027, 0.0141], ["C", 0.9962, 0.8323, 0.0135], ["C", 0.9945, 0.3337, 0.0115], ["Si", 0.1661, 0.6663, 0.0553], ["Si", 0.3323, 0.0004, 0.0557], ["Si", 0.1665, 0.1669, 0.0559], ["Si", 0.3326, 0.5, 0.0546], ["Si", 0.4991, 0.8334, 0.0548], ["Si", 0.4991, 0.3332, 0.0548], ["Si", 0.6661, 0.666, 0.0556], ["Si", 0.8328, 0.0005, 0.056], ["Si", 0.6669, 0.1671, 0.0559], ["Si", 0.8337, 0.5008, 0.0556], ["Si", 0.9991, 0.8325, 0.0554], ["Si", 0.9989, 0.3335, 0.0546], ["C", 0.1667, 0.5, 0.0692], ["C", 0.3333, 0.8333, 0.0692], ["C", 0.1667, 1.0, 0.0692], ["C", 0.3333, 0.3333, 0.0692], ["C", 0.5, 0.6667, 0.0692], ["C", 0.5, 0.1667, 0.0692], ["C", 0.6667, 0.5, 0.0692], ["C", 0.8333, 0.8333, 0.0692], ["C", 0.6667, 1.0, 0.0692], ["C", 0.8333, 0.3333, 0.0692], ["C", 0.0, 0.6667, 0.0692], ["C", 0.0, 0.1667, 0.0692], ["Si", 0.1667, 0.5, 0.111], ["Si", 0.3333, 0.8333, 0.111], ["Si", 0.1667, 1.0, 0.111], ["Si", 0.3333, 0.3333, 0.111], ["Si", 0.5, 0.6667, 0.111], ["Si", 0.5, 0.1667, 0.111], ["Si", 0.6667, 0.5, 0.111], ["Si", 0.8333, 0.8333, 0.111], ["Si", 0.6667, 1.0, 0.111], ["Si", 0.8333, 0.3333, 0.111], ["Si", 0.0, 0.6667, 0.111], ["Si", 0.0, 0.1667, 0.111], ["C", 0.1667, 0.6667, 0.1249], ["C", 0.3333, 0.0, 0.1249], ["C", 0.1667, 0.1667, 0.1249], ["C", 0.3333, 0.5, 0.1249], ["C", 0.5, 0.8333, 0.1249], ["C", 0.5, 0.3333, 0.1249], ["C", 0.6667, 0.6667, 0.1249], ["C", 0.8333, 0.0, 0.1249], ["C", 0.6667, 0.1667, 0.1249], ["C", 0.8333, 0.5, 0.1249], ["C", 0.0, 0.8333, 0.1249], ["C", 0.0, 0.3333, 0.1249], ["Si", 0.1667, 0.6667, 0.1665], ["Si", 0.3333, 0.0, 0.1665], ["Si", 0.1667, 0.1667, 0.1665], ["Si", 0.3333, 0.5, 0.1665], ["Si", 0.5, 0.8333, 0.1665], ["Si", 0.5, 0.3333, 0.1665], ["Si", 0.6667, 0.6667, 0.1665], ["Si", 0.8333, 0.0, 0.1665], ["Si", 0.6667, 0.1667, 0.1665], ["Si", 0.8333, 0.5, 0.1665], ["Si", 0.0, 0.8333, 0.1665], ["Si", 0.0, 0.3333, 0.1665], ["C", 1.0, 0.5, 0.1802], ["C", 0.1667, 0.8333, 0.1802], ["C", 0.0, 0.0, 0.1802], ["C", 0.1667, 0.3333, 0.1802], ["C", 0.3333, 0.6667, 0.1802], ["C", 0.3333, 0.1667, 0.1802], ["C", 0.5, 0.5, 0.1802], ["C", 0.6667, 0.8333, 0.1802], ["C", 0.5, 1.0, 0.1802], ["C", 0.6667, 0.3333, 0.1802], ["C", 0.8333, 0.6667, 0.1802], ["C", 0.8333, 0.1667, 0.1802], ["Si", 1.0, 0.5, 0.2219], ["Si", 0.1667, 0.8333, 0.2219], ["Si", 0.0, 0.0, 0.2219], ["Si", 0.1667, 0.3333, 0.2219], ["Si", 0.3333, 0.6667, 0.2219], ["Si", 0.3333, 0.1667, 0.2219], ["Si", 0.5, 0.5, 0.2219], ["Si", 0.6667, 0.8333, 0.2219], ["Si", 0.5, 1.0, 0.2219], ["Si", 0.6667, 0.3333, 0.2219], ["Si", 0.8333, 0.6667, 0.2219], ["Si", 0.8333, 0.1667, 0.2219], ["C", 0.1667, 0.6667, 0.2358], ["C", 0.3333, 0.0, 0.2358], ["C", 0.1667, 0.1667, 0.2358], ["C", 0.3333, 0.5, 0.2358], ["C", 0.5, 0.8333, 0.2358], ["C", 0.5, 0.3333, 0.2358], ["C", 0.6667, 0.6667, 0.2358], ["C", 0.8333, 0.0, 0.2358], ["C", 0.6667, 0.1667, 0.2358], ["C", 0.8333, 0.5, 0.2358], ["C", 0.0, 0.8333, 0.2358], ["C", 0.0, 0.3333, 0.2358], ["H", 0.1667, 0.6667, 0.2594], ["H", 0.3333, 0.0, 0.2594], ["H", 0.1667, 0.1667, 0.2594], ["H", 0.3333, 0.5, 0.2594], ["H", 0.5, 0.8333, 0.2594], ["H", 0.5, 0.3333, 0.2594], ["H", 0.6667, 0.6667, 0.2594], ["H", 0.8333, 0.0, 0.2594], ["H", 0.6667, 0.1667, 0.2594], ["H", 0.8333, 0.5, 0.2594], ["H", 0.0, 0.8333, 0.2594], ["H", 0.0, 0.3333, 0.2594], ["O", 0.1025, 0.345, 0.7313], ["Ta", 0.0599, 0.8235, 0.8891], ["Ta", 0.3892, 0.8733, 0.8021], ["O", 0.6329, 0.7641, 0.9159], ["O", 0.7845, 0.3561, 0.9149], ["O", 0.6614, 0.8377, 0.6392], ["O", 0.6268, 0.9871, 0.6877], ["O", 0.5404, 0.893, 0.8664], ["Ta", 0.65, 0.0782, 0.8412], ["O", 0.1488, 0.3042, 0.9634], ["O", 0.8408, 0.0933, 0.8542], ["O", 0.1147, 0.9941, 0.9121], ["O", 0.6877, 0.3247, 0.6403], ["O", 0.9446, 0.6915, 0.795], ["Ta", 0.6338, 0.1752, 0.937], ["Ta", 0.6291, 0.3699, 0.8873], ["O", 0.5531, 0.6755, 0.688], ["Ta", 0.2931, 0.7137, 0.7339], ["O", 0.1484, 0.2623, 0.9053], ["O", 0.1094, 0.6332, 0.7508], ["O", 0.2682, 0.963, 0.7068], ["Ta", 0.267, 0.3808, 0.753], ["O", 0.1692, 0.1705, 0.8564], ["O", 0.2508, 0.9435, 0.7965], ["Ta", 0.6864, 0.2452, 0.7655], ["O", 0.8162, 0.1568, 0.6394], ["O", 0.6945, 0.8287, 0.9657], ["O", 0.9089, 0.0597, 0.9163], ["O", 0.8431, 0.3211, 0.6895], ["O", 0.4414, 0.3669, 0.8861], ["Al", 0.9641, 0.5634, 0.7754], ["O", 0.1805, 0.3562, 0.7907], ["Ta", 0.6722, 0.1561, 0.6656], ["O", 0.467, 0.4613, 0.7798], ["O", 0.9945, 0.8675, 0.6906], ["O", 0.6896, 0.668, 0.8201], ["O", 0.9187, 0.8822, 0.8727], ["Al", 0.1768, 0.7011, 0.9438], ["O", 0.9888, 0.0052, 0.6373], ["O", 0.955, 0.6831, 0.857], ["O", 0.3658, 0.5838, 0.8926], ["O", 0.3054, 0.7889, 0.9129], ["Ta", 0.8768, 0.5172, 0.6691], ["Al", 0.658, 0.647, 0.9416], ["O", 0.3038, 0.6638, 0.9626], ["Ta", 0.5141, 0.8015, 0.6677], ["O", 0.1841, 0.3238, 0.6414], ["Ta", 0.9825, 0.0836, 0.8769], ["Ta", 0.8946, 0.7607, 0.8264], ["O", 0.6607, 0.2164, 0.867], ["O", 0.8017, 0.1955, 0.7452], ["O", 0.7246, 0.5193, 0.69], ["O", 0.7929, 0.1311, 0.963], ["Ta", 0.381, 0.1633, 0.7119], ["O", 0.4926, 0.4783, 0.6422], ["Ta", 0.0112, 0.0344, 0.6774], ["Al", 0.1389, 0.8316, 0.6805], ["O", 0.0016, 0.4688, 0.8032], ["Ta", 0.4777, 0.7962, 0.9013], ["O", 0.6949, 0.3444, 0.9649], ["Al", 0.3223, 0.3048, 0.6585], ["Al", 0.8489, 0.522, 0.9389], ["O", 0.2961, 0.1604, 0.9632], ["Ta", 0.1378, 0.1446, 0.9415], ["O", 0.1731, 0.8452, 0.6428], ["O", 0.2056, 0.1538, 0.686], ["O", 0.9114, 0.1005, 0.6995], ["O", 0.5796, 0.9222, 0.8091], ["O", 0.2863, 0.2245, 0.7437], ["O", 0.3588, 0.5857, 0.7421], ["O", 0.8461, 0.6401, 0.6405], ["O", 0.4074, 0.8646, 0.76], ["O", 0.0389, 0.6462, 0.6904], ["O", 0.5117, 0.5208, 0.9626], ["Ta", 0.5192, 0.4656, 0.8181], ["O", 0.3633, 0.6874, 0.64], ["O", 0.9995, 0.5312, 0.9623], ["O", 0.3943, 0.2483, 0.8203], ["O", 0.3421, 0.7625, 0.6953], ["O", 0.5351, 0.1879, 0.6888], ["O", 0.4251, 0.3661, 0.6934], ["O", 0.2835, 0.6814, 0.8164], ["O", 0.5075, 0.1802, 0.7471], ["Ta", 0.2545, 0.0549, 0.8296], ["O", 0.0193, 0.6733, 0.9173], ["O", 0.5184, 0.0042, 0.6396], ["O", 0.7066, 0.5388, 0.9148], ["O", 0.7889, 0.4431, 0.763], ["O", 0.9906, 0.4911, 0.6391], ["O", 0.3446, 0.1772, 0.6388], ["O", 0.5017, 0.0514, 0.9661], ["O", 0.6953, 0.1999, 0.8057], ["O", 0.992, 0.0058, 0.966], ["O", 0.5065, 0.1968, 0.9128], ["Al", 0.7552, 0.9706, 0.9394], ["O", 0.8132, 0.6495, 0.9629], ["O", 0.0396, 0.9572, 0.8204], ["Ta", 0.1618, 0.4757, 0.819], ["Ta", 0.2891, 0.3984, 0.8776], ["O", 0.439, 0.025, 0.8327], ["O", 0.3719, 0.4849, 0.8367], ["O", 0.116, 0.3983, 0.8564], ["O", 0.2171, 0.9292, 0.864], ["Al", 0.9252, 0.2534, 0.7155], ["Al", 0.5744, 0.5267, 0.6789], ["O", 0.6194, 0.9956, 0.9208], ["O", 0.1707, 0.835, 0.9648], ["O", 0.647, 0.4392, 0.8485]]}, "definitions": "The barrier for holes is the channel's valence edge less the insulator's, and that for electrons is the insulator's conduction edge less the channel's. By our own rule, the glass's valence edge passes over one filled level for every 20 anions, which in oxides usually puts it 0.2 to 0.7 eV under the highest, and with nitrogen can put it further. Its conduction edge passes over up to as many empty levels that are spread over fewer than ten atoms.", "run_times": ["r²SCAN and HSE06 on the channel's crystal (8 atoms): 8 s on 16 vCPUs (Intel Xeon).", "melt, quench and vibrations of the glass with PET-MAD, 6 runs (96 atoms): 1,826 to 2,094 s each on 4 vCPUs (AMD EPYC).", "r²SCAN relaxation of the glass in the DFT code, 6 runs (96 atoms): 164 to 780 s each on 16 vCPUs (AMD EPYC).", "levels of the glass in the DFT code, once with HSE06 and twice with dielectric-dependent PBE0, 6 runs (96 atoms): 174 to 640 s each on 16 vCPUs (AMD EPYC, Intel Xeon).", "melt and quench of the insulator on the channel with PET-MAD, 10 runs (276 atoms): 611 to 3,280 s each on 16 vCPUs (AMD EPYC, Intel Xeon).", "r²SCAN relaxation of the stack in the DFT code, 10 runs (372 atoms): 207 to 531 s each on 16 vCPUs (AMD EPYC, Intel Xeon)."]}